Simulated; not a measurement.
{"material": "amorphous In₆₆Sn₁₇Zn₁₇ oxide", "family": "amorphous oxide semiconductors", "design": {"base": "In", "second": "Zn", "second_percent": 17, "third": "Sn", "third_percent": 17, "fourth": null, "fourth_percent": 0}, "nominal_atomic_percent": {"In": 26.4, "O": 60.0, "Sn": 6.8, "Zn": 6.8}, "method": "One cell of this glass, which learned potentials quenched from the melt and DFT then relaxed. One cell's values scatter about the glass's. Springs kept the hot anions from pairing. So fast a quench leaves more disorder than a real glass has, and the composition may really crystallise or unmix. VASP then calculated the cells in r²SCAN+rVV10 at one k-point, without spin. A cell counts as relaxed if no force is over 0.15 eV/Å. A learned potential proposes how the ions follow a strain or a field, and directions in which it slides are pinned. That can leave one cell's modulus a fifth too high. The moduli are Voigt's averages, an upper bound. Neighbours are counted within 1.32 times the cation's usual distance to its three nearest anions, and their means are over the cations. The mean bond length averages each kind of bond's median. The formation energy is from the elements' crystals and molecules, whose runs had their own cutoff and k-meshes, with no correction. The electrons' responses are plain r²SCAN's. The spectrum is of independent electrons on a finer mesh, with the empty bands raised by HSE06's shift. Tauc's line is fitted where α is 30,000 to 200,000 per cm, and no gap is given where it ends well below the cells' lowest transitions. The index is at 633 nm, from ε∞ in a finite field, with that spectrum's dispersion.", "check_against_measurements": {"summary": "Against measurements on dense films and bulk glasses of oxides and oxynitrides, this method's mean error, and its root-mean-square error in a change, were: density 1% low and 5% (45 cases); Young's modulus 18% low and 21% (29 cases); index 1% high and 3% (34 cases); dielectric constant κ 3% low and 37% (76 cases); Tauc gap 13% low and 23% (31 cases, and 1 with no value). Over amorphous materials of all sorts, they were 1% high and 2% for 50 bond lengths, and 1% high and 13% for 53 coordination numbers. No formation energy or thermal conductivity was compared.", "properties": {"density": {"bar": "met", "least_change_taken_as_resolved": "12%"}, "Young's modulus": {"bar": "missed, with an error in a change of 21% (23% among films), against a bar of 11% and 64% for predicting no change", "least_change_taken_as_resolved": "26%"}, "refractive index": {"bar": "missed, with an error in a change of 4.1% among films, against a bar of 3.5% and 19% for predicting no change", "least_change_taken_as_resolved": "7%"}, "dielectric constant κ": {"bar": "missed, with an error in a change of 37% (45% among films), against a bar of 15% and 90% for predicting no change", "least_change_taken_as_resolved": "57%"}, "mean bond length": {"bar": "missed, with an error in a change of 2.7% among films, against a bar of 2% and 22% for predicting no change", "least_change_taken_as_resolved": "4%"}, "mean coordination number": {"bar": "missed, with an error in a change of 13% (15% among films), against a bar of 10% and 69% for predicting no change", "least_change_taken_as_resolved": "17%"}}}, "atoms_in_the_cell": {"In": 26, "O": 60, "Sn": 7, "Zn": 7}, "density_g_per_cm3": 6.648, "youngs_modulus_gpa": 103.079, "mean_coordination": 5.45, "mean_bond_length_angstrom": 2.114, "formation_energy_ev_per_atom": -1.753, "bulk_modulus_gpa": 106.621, "shear_modulus_gpa": 38.495, "failures": [], "structure_from_the_learned_potential": {"cubic_cell_side_angstrom": 10.971, "positions_angstrom": {"In": [[5.246, 2.081, 6.367], [4.932, 3.774, 0.769], [5.034, 8.877, 7.569], [7.522, 6.359, 8.001], [9.457, 3.434, 6.034], [9.966, 10.907, 3.166], [1.816, 1.6, 0.659], [7.923, 8.406, 5.32], [10.169, 0.228, 9.859], [2.555, 0.101, 4.445], [4.492, 4.523, 8.017], [1.518, 8.543, 1.145], [4.477, 6.959, 10.409], [4.477, 10.344, 1.327], [4.749, 1.158, 9.488], [3.052, 6.041, 2.511], [8.116, 5.524, 0.414], [3.522, 3.067, 3.672], [8.913, 8.846, 1.025], [1.748, 1.996, 7.414], [10.536, 4.734, 9.052], [9.91, 2.951, 1.134], [7.961, 0.403, 6.842], [6.137, 7.408, 2.317], [7.209, 2.77, 3.5], [5.882, 10.709, 4.206]], "O": [[2.886, 5.542, 7.196], [3.081, 8.057, 9.036], [0.553, 9.097, 10.24], [5.795, 7.39, 8.798], [2.673, 4.953, 4.167], [6.126, 2.553, 10.513], [1.257, 0.776, 9.206], [8.381, 1.245, 10.121], [3.026, 4.132, 1.615], [2.042, 1.603, 2.942], [0.523, 6.609, 8.684], [2.576, 10.254, 0.415], [8.074, 7.179, 1.717], [9.933, 2.005, 3.178], [10.669, 9.019, 2.141], [2.418, 6.707, 0.578], [7.967, 4.365, 4.599], [10.721, 1.589, 5.875], [2.198, 2.817, 5.446], [3.895, 4.933, 9.994], [3.937, 10.492, 8.48], [6.556, 4.518, 8.508], [9.551, 7.185, 4.441], [0.659, 3.799, 7.472], [8.685, 2.317, 7.532], [4.74, 8.264, 1.057], [9.611, 4.901, 1.769], [10.832, 4.346, 4.717], [1.963, 0.133, 6.471], [10.824, 1.044, 0.744], [4.825, 6.584, 3.676], [0.654, 10.025, 4.4], [6.807, 8.935, 3.628], [3.969, 9.834, 3.478], [7.013, 1.408, 5.103], [3.758, 1.824, 0.261], [5.82, 0.709, 2.31], [9.131, 10.246, 5.2], [5.384, 3.593, 2.908], [9.702, 10.662, 7.851], [6.002, 5.678, 0.719], [5.844, 10.723, 10.719], [0.946, 6.74, 5.816], [2.033, 7.795, 3.132], [6.45, 9.881, 6.334], [8.959, 6.588, 9.726], [6.334, 1.38, 8.01], [0.811, 9.044, 7.644], [4.323, 1.211, 4.768], [3.783, 2.471, 8.006], [3.487, 8.298, 6.259], [8.39, 10.676, 1.779], [0.669, 3.631, 10.678], [9.012, 7.928, 7.272], [9.239, 5.135, 7.308], [8.904, 3.908, 10.182], [8.981, 9.388, 10.048], [5.076, 4.078, 5.985], [7.832, 2.634, 1.563], [6.726, 6.854, 6.084]], "Sn": [[10.958, 10.565, 6.285], [2.053, 7.356, 7.415], [10.139, 8.146, 8.938], [7.139, 0.934, 0.737], [1.591, 4.742, 5.799], [7.551, 2.837, 9.074], [2.17, 9.912, 9.236]], "Zn": [[6.022, 5.422, 5.01], [3.682, 8.086, 4.372], [2.114, 4.833, 10.897], [0.274, 8.031, 3.946], [9.408, 5.395, 3.584], [0.547, 2.417, 4.202], [10.025, 6.534, 6.246]]}}, "structure_relaxed_by_dft": {"cubic_cell_side_angstrom": 10.934, "positions_angstrom": {"In": [[5.243, 2.066, 6.357], [4.935, 3.75, 0.785], [5.031, 8.843, 7.526], [7.486, 6.333, 7.961], [9.395, 3.419, 5.988], [9.967, 10.892, 3.119], [1.807, 1.659, 0.659], [7.886, 8.373, 5.284], [10.144, 0.208, 9.862], [2.548, 0.102, 4.433], [4.477, 4.514, 7.99], [1.496, 8.508, 1.15], [4.446, 6.935, 10.374], [4.446, 10.346, 1.317], [4.743, 1.138, 9.458], [3.031, 6.009, 2.498], [8.096, 5.496, 0.425], [3.532, 3.058, 3.688], [8.842, 8.803, 1.035], [1.751, 1.991, 7.408], [10.5, 4.718, 9.007], [9.872, 2.933, 1.121], [7.958, 0.394, 6.815], [6.105, 7.379, 2.297], [7.228, 2.743, 3.475], [5.873, 10.68, 4.185]], "O": [[2.879, 5.532, 7.171], [3.055, 8.023, 9.02], [0.518, 9.08, 10.211], [5.765, 7.35, 8.763], [2.668, 4.937, 4.158], [6.096, 2.545, 10.458], [1.26, 0.788, 9.203], [8.384, 1.264, 10.107], [3.013, 4.087, 1.609], [2.014, 1.611, 2.941], [0.506, 6.59, 8.657], [2.555, 10.197, 0.398], [8.062, 7.118, 1.761], [9.813, 2.027, 3.183], [10.611, 8.981, 2.13], [2.389, 6.673, 0.57], [7.937, 4.368, 4.569], [10.67, 1.582, 5.829], [2.206, 2.803, 5.45], [3.883, 4.903, 9.968], [3.931, 10.444, 8.451], [6.54, 4.491, 8.462], [9.508, 7.164, 4.425], [0.669, 3.79, 7.463], [8.691, 2.302, 7.516], [4.717, 8.253, 1.043], [9.651, 4.898, 1.741], [10.798, 4.331, 4.699], [1.958, 0.135, 6.462], [10.796, 1.016, 0.799], [4.801, 6.554, 3.655], [0.659, 10.002, 4.366], [6.79, 8.913, 3.584], [3.96, 9.814, 3.447], [7.011, 1.414, 5.097], [3.774, 1.745, 0.311], [5.815, 0.751, 2.314], [9.103, 10.2, 5.178], [5.39, 3.601, 2.924], [9.685, 10.621, 7.845], [5.982, 5.664, 0.716], [5.846, 10.672, 10.688], [0.938, 6.73, 5.787], [2.027, 7.768, 3.124], [6.424, 9.853, 6.291], [8.911, 6.578, 9.706], [6.337, 1.353, 7.988], [0.803, 9.016, 7.617], [4.319, 1.2, 4.76], [3.78, 2.457, 8.0], [3.469, 8.287, 6.236], [8.359, 10.655, 1.776], [0.693, 3.559, 10.648], [8.965, 7.903, 7.243], [9.194, 5.108, 7.278], [8.894, 3.904, 10.14], [8.902, 9.363, 10.023], [5.05, 4.054, 5.957], [7.784, 2.696, 1.514], [6.679, 6.83, 6.05]], "Sn": [[10.924, 10.53, 6.258], [2.039, 7.34, 7.39], [10.079, 8.131, 8.914], [7.12, 0.945, 0.733], [1.585, 4.728, 5.782], [7.54, 2.826, 9.038], [2.164, 9.881, 9.223]], "Zn": [[6.005, 5.38, 4.958], [3.676, 8.065, 4.352], [2.101, 4.812, 10.853], [0.273, 8.0, 3.944], [9.381, 5.396, 3.548], [0.534, 2.416, 4.163], [9.989, 6.506, 6.224]]}}, "run_times": ["melt and quench on the learned potential PET-MAD-S 1.6 (with VASP's single points, to correct its pressure), 6 runs (97 to 100 atoms): 3,365 to 5,540 s each on 16 vCPUs (AMD EPYC).", "r²SCAN+rVV10 relaxation in VASP, 6 runs (97 to 100 atoms): 786 to 24,930 s each on 16 vCPUs (AMD EPYC, Intel Xeon).", "r²SCAN response to a field in VASP, 4 runs (97 to 100 atoms): 4,188 to 4,542 s each on 16 vCPUs (AMD EPYC).", "r²SCAN+rVV10 force constants in VASP, 4 runs (97 to 100 atoms): 2,177 to 2,695 s each on 16 vCPUs (AMD EPYC).", "r²SCAN+rVV10 elastic constants in VASP, 6 runs (97 to 100 atoms): 2,949 to 5,366 s each on 16 vCPUs (AMD EPYC).", "HSE06 levels in VASP, 4 runs (97 to 100 atoms): 294 to 684 s each on 16 vCPUs (AMD EPYC).", "r²SCAN optical spectrum in VASP, 4 runs (97 to 100 atoms): 2,697 to 3,093 s each on 16 vCPUs (AMD EPYC)."]}